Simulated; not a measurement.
{"formula": "SrPt6Au6", "space_group": "Immm", "property": "relaxed structure and formation energy", "method": {"name": "r²SCAN", "program": "dft", "known_error": "On alloys and other crystals with few anions or none in our tests, it missed measured formation enthalpies by 0.05 eV per atom and volumes by 1.5% on average. Its competing phases and elements may have used any of our builds. Put on one zero, their energies agreed within 0.13 meV per atom in nine of ten, but about one magnetic run in fifty ended in another state."}, "notes": ["A learned potential took the relaxation's first steps, and DFT finished it. No distortion of lower symmetry was looked for, except any that an order of spins or orbitals brings, so the crystal may be unstable against one.", "The values with spin–orbit coupling rest on a further run, with no atom moved. All the others leave it out.", "The hull is built from a list of measured and predicted phases of these elements, in the same method. Most of those were relaxed by a learned potential and then loosely by DFT, which in a few left the potential's cell as it was.", "In our tests the cohesive energies of 22 transition metals missed by 0.4 eV per atom on average, and a compound carries its elements' errors in proportion.", "The states at the Fermi level are averaged over about 0.1 eV.", "A label such as Pt1 counts that element's sites, in the structure's order.", "The formation energy is relative to fcc Sr (ferromagnetic in r²SCAN, unlike the real metal; the moments lower that metal by about 8 meV per Sr atom), fcc Pt and fcc Au.", "Our list of phases has no other structure of this formula, so none was compared."], "values": {"formation_energy_eV_per_atom": -0.237, "energy_above_hull_meV_per_atom": 40, "cohesive_energy_eV_per_atom": 4.58, "band_gap_eV": 0.0, "states_at_fermi_level_per_eV_per_atom": 0.5, "unenhanced_sommerfeld_coefficient_mJ_per_K2_per_mol_of_atoms": 1.19, "density_g_per_cm3": 17.18, "volume_Å3_per_atom": 18.14, "magnetic_order": "none", "formation_energy_with_spin_orbit_eV_per_atom": -0.228, "band_gap_with_spin_orbit_eV": 0.0, "states_at_fermi_level_with_spin_orbit_per_eV_per_atom": 0.55, "dimensions_of_bonding": 3, "is_polar": false, "nearest_neighbours_Å": {"Pt–Pt": 2.7, "Pt–Au": 2.74, "Sr–Au": 3.08}, "neighbours": {"Sr": "8 Au (2 at 3.08, 2 at 3.23 and 4 at 3.27 Å) and 12 Pt (4 at 3.51 and 8 at 3.56 Å)", "Pt1": "4 Pt at 2.70 Å, 6 Au (2 at 2.81, 2 at 2.85 and 2 at 2.87 Å) and 2 Sr at 3.51 Å [distorted icosahedron]", "Pt2": "4 Pt (2 at 2.70 and 2 at 2.72 Å), 6 Au (2 at 2.74, 2 at 2.81 and 2 at 2.83 Å) and 2 Sr at 3.56 Å [icosahedron]", "Au1": "6 Pt (4 at 2.81 and 2 at 2.85 Å), 1 Sr at 3.08 Å and 7 Au (1 at 3.11, 2 at 3.25 and 4 at 3.45 Å)", "Au2": "6 Pt (2 at 2.81 and 4 at 2.83 Å), 7 Au (1 at 2.88, 2 at 3.07 and 4 at 3.45 Å) and 1 Sr at 3.23 Å", "Au3": "6 Pt (4 at 2.74 and 2 at 2.87 Å), 4 Au (2 at 3.07 and 2 at 3.25 Å) and 2 Sr at 3.27 Å"}, "lowest_mixture_of_other_formulas": [{"formula": "SrPt5", "space_group": "P6/mmm", "share_of_atoms": 0.462, "formation_energy_eV_per_atom": -0.601, "structure_is_from": "the Materials Project"}, {"formula": "Au", "share_of_atoms": 0.462}, {"formula": "Pt", "share_of_atoms": 0.077}], "energy_above_that_mixture_meV_per_atom": 40}, "structure": {"cell": {"a": 5.443, "b": 9.277, "c": 9.342}, "sites": [["Sr", "2a", 0, 0, 0], ["Pt", "4h", 0, 0.2605, 0.5], ["Pt", "8k", 0.25, 0.25, 0.25], ["Au", "4g", 0, 0.3323, 0], ["Au", "4i", 0, 0, 0.346], ["Au", "4j", 0.5, 0, 0.1945]], "relaxed_in": "r²SCAN", "before_relaxation": {"source": "a calculated one from the Alexandria database", "space_group": "Immm", "cell": {"a": 5.505, "b": 9.366, "c": 9.405}, "sites": [["Sr", "2a", 0, 0, 0], ["Pt", "4h", 0, 0.262, 0.5], ["Pt", "8k", 0.25, 0.25, 0.25], ["Au", "4g", 0, 0.3356, 0], ["Au", "4i", 0, 0, 0.346], ["Au", "4j", 0.5, 0, 0.1965]]}}, "notes_on_the_results": {"notes": ["No lower state came from starting with parallel spins."]}, "run_times": {"relaxation_and_ground_state": ["The learned potential PET-MAD, first guess at the structure, which DFT may not use (13 atoms): 17 s on 4 vCPUs (AMD EPYC).", "r²SCAN single point, 2 runs (13 atoms): 9 s (45 k-points, spin-polarised) and 10 s (160 k-points, light settings) on 4 vCPUs (AMD EPYC).", "r²SCAN single point, 3 runs (13 atoms): from 11 s (160 k-points, spin-polarised, light settings) to 14 s (384 k-points) on 16 vCPUs, summing to 37 s.", "r²SCAN relaxation, 2 runs (13 atoms): 13 s (160 k-points, 6 steps) and 20 s (384 k-points, 4 steps) on 16 vCPUs (AMD EPYC).", "r²SCAN single point with band energies (13 atoms, 180 k-points, bands at 145 k-points): 15 s on 16 vCPUs (AMD EPYC).", "r²SCAN single point with density of states (13 atoms, 108 k-points, 864-point k-mesh for the density of states): 15 s on 16 vCPUs (AMD EPYC).", "r²SCAN+SOC single point with density of states (13 atoms, 108 k-points, 864-point k-mesh for the density of states): 53 s on 16 vCPUs (AMD EPYC).", "Together these used 43 vCPU-minutes."]}}